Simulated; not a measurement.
{"formula": "Hf3RhZn2", "space_group": "P4/mmm", "property": "electric field gradients and quadrupole couplings", "method": {"name": "r²SCAN", "program": "dft", "known_error": "In our tests on 74 crystals, 83 quadrupole couplings of various elements lay typically 10% from the measured ones, and within 25% four times in five, though small ones can be far off."}, "notes": ["The gradients are for atoms at rest. Vzz is the tensor's principal value of largest size. A coupling is the size of eQVzz/h, for the isotope's tabulated quadrupole moment Q (Stone, IAEA, INDC(NDS)-0833, 2021). A site's number counts its element's sites in the structure's order.", "Spin–orbit coupling is left out, which can move the gradients at and beside Hf. In our tests it moved some heavy elements' by next to nothing, and Bi's in Bi₂Se₃ by over half."], "caution": "Some of these results are doubtful; see the notes after them.", "structure": {"cell": {"a": 3.309, "c": 9.591}, "sites": [["Hf", "1a", 0, 0, 0], ["Hf", "2g", 0, 0, 0.3373], ["Rh", "1d", 0.5, 0.5, 0.5], ["Zn", "2h", 0.5, 0.5, 0.1681]], "relaxed_in": "r²SCAN", "starting_structure": "a calculated one from the Alexandria database"}, "values": {"sites": {"Hf1": {"Vzz_1e21_V_per_m2": -2.35, "asymmetry": 0.0, "isotope": "177Hf", "quadrupole_coupling_size_MHz": 192, "highest_NQR_line_MHz": 41.1}, "Hf2": {"Vzz_1e21_V_per_m2": 0.63, "asymmetry": 0.0, "isotope": "177Hf", "quadrupole_coupling_size_MHz": 51.5, "highest_NQR_line_MHz": 11.0}, "Rh": {"Vzz_1e21_V_per_m2": -6.18, "asymmetry": 0.0}, "Zn": {"Vzz_1e21_V_per_m2": 0.9, "asymmetry": 0.0, "Vzz_axis": "along c", "isotope": "67Zn", "quadrupole_coupling_size_MHz": 2.66, "highest_NQR_line_MHz": 0.798}}}, "ground_state": {"method": "r²SCAN", "program": "dft", "energy_above_hull_meV_per_atom": 31, "magnetic_order": "none"}, "notes_on_the_results": {"notes": ["At Hf1, Hf2 and Rh, a coarser mesh of k-points may change the gradient by up to a quarter, or by 0.04 × 10²¹ V/m² where it is small."]}, "run_times": {"this_property": ["r²SCAN single point with electric field gradients (6 atoms, 3,888 k-points): 19 s on 16 vCPUs (AMD EPYC).", "r²SCAN single point with electric field gradients (6 atoms, 1,800 k-points): 31 s on 4 vCPUs (AMD EPYC).", "Together these used 7.1 vCPU-minutes."]}}